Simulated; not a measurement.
{"formula": "HgTlPbAs", "space_group": "P3m1", "property": "relaxed structure and formation energy", "method": {"name": "r²SCAN+rVV10", "program": "dft"}, "notes": ["A learned potential took the relaxation's first steps, and DFT finished it. No distortion of lower symmetry was looked for, except any that an order of spins or orbitals brings, so the crystal may be unstable against one.", "The values with spin–orbit coupling rest on a further run, with no atom moved. All the others leave it out. In our tests on four compounds of Pb, formation energies lay 0.12 eV per atom below measured enthalpies on average without the coupling, and 0.03 below with it.", "The hull is built from a list of measured and predicted phases of these elements, in the same method. Most of those were relaxed by a learned potential and then loosely by DFT, which in a few left the potential's cell as it was.", "Without spin–orbit coupling, which lowers free atoms of Tl, Pb, Bi and Po, the cohesive energy is too high.", "The states at the Fermi level are averaged over about 0.1 eV.", "Our list of phases has no other structure of this formula, so none was compared."], "values": {"formation_energy_eV_per_atom": 0.04, "energy_above_hull_meV_per_atom": 103, "cohesive_energy_eV_per_atom": 2.27, "band_gap_eV": 0.0, "states_at_fermi_level_per_eV_per_atom": 0.37, "unenhanced_sommerfeld_coefficient_mJ_per_K2_per_mol_of_atoms": 0.88, "density_g_per_cm3": 8.94, "volume_Å3_per_atom": 31.92, "magnetic_order": "none", "formation_energy_with_spin_orbit_eV_per_atom": 0.081, "band_gap_with_spin_orbit_eV": 0.0, "states_at_fermi_level_with_spin_orbit_per_eV_per_atom": 0.37, "dimensions_of_bonding": 3, "is_polar": true, "nearest_neighbours_Å": {"Pb–As": 2.81, "Tl–As": 3.03, "Hg–Pb": 3.11}, "neighbours": {"Hg": "1 Pb at 3.11 Å and 3 Tl at 3.21 Å", "Tl": "3 As at 3.03 Å and 3 Hg at 3.21 Å", "Pb": "3 As at 2.81 Å and 1 Hg at 3.11 Å", "As": "3 Pb at 2.81 Å and 3 Tl at 3.03 Å [AsPb₃Tl₃ octahedron, angles 86 to 95°]"}, "lowest_mixture_of_other_formulas": [{"formula": "Pb3As2", "space_group": "R-3m", "share_of_atoms": 0.417, "formation_energy_eV_per_atom": -0.105, "structure_is_from": "Alexandria"}, {"formula": "Hg3Tl", "space_group": "Pm-3m", "share_of_atoms": 0.333, "formation_energy_eV_per_atom": -0.037, "structure_is_from": "the Materials Project"}, {"formula": "Tl2As", "space_group": "C2/m", "share_of_atoms": 0.25, "formation_energy_eV_per_atom": -0.029, "structure_is_by_analogy": true}], "energy_above_that_mixture_meV_per_atom": 103}, "structure": {"cell": {"a": 4.141, "c": 8.598}, "sites": [["Hg", "1a", 0, 0, 0], ["Tl", "1b", "1/3", "2/3", 0.2489], ["Pb", "1a", 0, 0, 0.6381], ["As", "1c", "2/3", "1/3", 0.4658]], "relaxed_in": "r²SCAN+rVV10", "before_relaxation": {"source": "a calculated one from the Alexandria database", "space_group": "P3m1", "cell": {"a": 4.289, "c": 8.861}, "sites": [["Hg", "1a", 0, 0, 0], ["Tl", "1b", "1/3", "2/3", 0.2634], ["Pb", "1a", 0, 0, 0.6326], ["As", "1c", "2/3", "1/3", 0.4682]]}}, "notes_on_the_results": {"notes": ["Through its 3 As, Tl shares edges with 3 Pb, and corners with 6 Tl (Tl–As–Tl 86°) and 3 Pb. Through its 3 As, Pb shares edges with 3 Tl, and corners with 3 Tl and 6 Pb (Pb–As–Pb 95°). That count leaves out Hg.", "The formation energy is relative to solid Hg, hcp Tl, fcc Pb and grey As.", "No moments survive from a start with parallel spins."], "on_the_method": {"known_error": "On compounds with a large volume per atom in our tests, it missed measured formation enthalpies by 0.06 eV per atom and volumes by 1.7% on average. Its competing phases and elements may have used any of our builds. Put on one zero, their energies agreed within 0.13 meV per atom in nine of ten, but about one magnetic run in fifty ended in another state."}}, "run_times": {"relaxation_and_ground_state": ["The learned potential PET-MAD, first guess at the structure, which DFT may not use (4 atoms): 11 s on 4 vCPUs (Intel Xeon).", "r²SCAN+rVV10 single point, 3 runs (4 atoms): from 12 s (300 k-points, light settings) to 16 s (300 k-points, spin-polarised, light settings) on 4 vCPUs (Intel Xeon), summing to 42 s.", "r²SCAN+rVV10 relaxation (4 atoms, 375 k-points, 7 steps): 34 s on 4 vCPUs (Intel Xeon).", "r²SCAN+rVV10 relaxation (4 atoms, 1,944 k-points, 7 steps): 30 s on 16 vCPUs (Intel Xeon).", "r²SCAN+rVV10 single point with band energies (4 atoms, 450 k-points, bands at 212 k-points): 33 s on 4 vCPUs (Intel Xeon).", "r²SCAN+rVV10 single point with density of states (4 atoms, 1,344 k-points): 22 s on 16 vCPUs (Intel Xeon).", "r²SCAN+rVV10+SOC single point with density of states (4 atoms, 1,344 k-points): 43 s on 16 vCPUs (Intel Xeon).", "Together these used 33 vCPU-minutes."]}}